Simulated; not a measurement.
{"material": "amorphous Ge₂₄Se₇₆", "nominal_atomic_percent": {"Ge": 24.0, "Se": 76.0}, "how_its_cells_were_made": "A learned potential (a NEP) cooled 6 melts of about 100 atoms (starting temperature 1200 K) at 0.7 K/ps, under 0.3 GPa, and another, PET-MAD, annealed them. VASP, in r²SCAN+rVV10 without spin, then relaxed each glass's atoms and volume at 0 K. The melts were cooled under a load, which was chosen to bring six trial glasses near their measured densities. So fast a quench leaves more disorder than a real glass has, and the composition may really crystallise or unmix.", "cell": "Number 2 of 6. One cell's values scatter about the glass's.", "atoms_in_the_cell": {"Ge": 24, "Se": 76}, "structure": {"method": "A learned potential's quench, last relaxed in r²SCAN+rVV10 by our DFT code.", "cubic_cell_side_angstrom": 14.448, "positions_angstrom": {"Ge": [[8.26, 13.11, 8.52], [10.48, 5.29, 7.02], [2.34, 9.87, 2.44], [11.26, 13.86, 6.79], [1.97, 8.21, 5.59], [12.26, 0.66, 3.61], [6.3, 5.05, 9.77], [1.56, 7.72, 8.99], [14.41, 13.1, 8.1], [8.47, 7.22, 9.39], [7.26, 10.55, 9.95], [5.67, 13.39, 5.87], [6.96, 5.25, 0.5], [9.12, 0.35, 1.41], [13.62, 6.48, 6.74], [0.58, 2.82, 2.02], [3.92, 0.71, 12.12], [1.63, 13.14, 11.53], [8.51, 7.54, 1.66], [13.54, 5.07, 0.57], [6.08, 13.09, 2.26], [0.31, 6.76, 12.02], [2.58, 0.45, 6.3], [5.68, 3.16, 12.63]], "Se": [[0.28, 12.84, 13.46], [12.24, 7.2, 4.94], [3.96, 12.82, 11.99], [11.73, 12.78, 3.68], [2.66, 9.63, 0.11], [1.33, 4.76, 11.33], [3.56, 14.4, 8.41], [7.92, 7.16, 13.86], [14.11, 10.6, 13.25], [13.64, 0.72, 9.01], [7.99, 10.89, 7.69], [7.37, 12.04, 0.56], [2.62, 12.15, 3.18], [8.2, 8.43, 4.78], [5.38, 3.29, 8.35], [7.73, 3.37, 13.74], [12.24, 10.78, 11.82], [1.06, 2.14, 8.59], [8.01, 3.23, 5.38], [0.11, 3.12, 14.14], [8.82, 3.69, 7.55], [0.41, 6.97, 14.39], [11.26, 5.3, 14.4], [4.37, 0.61, 4.76], [1.63, 5.33, 9.01], [12.63, 4.67, 7.88], [8.61, 5.15, 10.55], [4.97, 9.92, 10.39], [2.86, 2.89, 2.8], [4.12, 2.08, 14.04], [1.36, 5.91, 5.91], [9.8, 13.17, 5.03], [4.53, 5.58, 0.53], [10.76, 11.58, 13.43], [7.41, 0.19, 6.93], [12.29, 1.37, 5.89], [3.6, 8.41, 3.89], [0.98, 13.18, 5.96], [1.02, 11.71, 9.72], [1.68, 8.53, 11.18], [9.39, 12.44, 1.75], [6.84, 8.71, 2.86], [8.81, 9.04, 10.92], [10.07, 7.57, 7.68], [3.48, 5.15, 2.6], [12.52, 6.96, 11.22], [6.51, 4.96, 5.03], [4.66, 4.5, 6.51], [11.86, 4.93, 12.15], [5.85, 1.51, 10.93], [10.72, 1.91, 2.3], [7.5, 12.78, 10.75], [3.11, 8.84, 7.57], [6.27, 7.03, 8.49], [3.82, 13.04, 1.4], [5.44, 8.71, 12.37], [9.28, 0.58, 13.45], [0.05, 9.56, 5.03], [10.28, 14.31, 8.9], [5.0, 10.05, 14.21], [13.87, 8.39, 8.15], [6.39, 11.81, 4.26], [12.52, 11.9, 7.34], [8.36, 5.28, 2.42], [0.08, 9.19, 2.7], [0.05, 0.62, 2.76], [4.37, 12.35, 7.56], [10.64, 8.48, 2.1], [11.31, 13.92, 13.36], [4.95, 5.23, 11.75], [6.96, 0.86, 2.36], [9.91, 9.78, 3.97], [10.82, 5.31, 4.69], [13.87, 4.68, 2.89], [1.66, 1.07, 11.47], [1.4, 2.5, 6.3]]}}, "density": {"method": "The volume that VASP's r²SCAN+rVV10 gave after the learned potential's quench.", "known_error": "It was about 4% under the measured density in 32 chalcogenide glasses and films.", "g_per_cm3": 4.26}, "thermal_conductivity": {"method": "Calculated by the harmonic theory of Allen and Feldman, in r²SCAN+rVV10 without spin, by our plane-wave PAW DFT code. That relaxed the cell's atoms again at its volume, to 0.003 eV/Å, and found its force constants by perturbation theory, at 300 eV and Γ. They were interpolated to 4×4×4 wavevectors, with the long-ranged forces of the Born charges. A mode's diffusivity sums its couplings to the others by the heat flux, and we gave that sum's delta function a Gaussian's standard deviation of 0.4 meV, which is four spacings of the lower half of the modes. The modes have Bose–Einstein statistics, and the structure is frozen at every temperature. Anharmonicity, the long free paths of sound waves, any electrons' heat and a film's interfaces are left out.", "known_error": "It usually reads low, and it failed its check on changes. For about 35 chalcogenide glasses and films at room temperature, it gave a median of about 0.75 of the measured value, and 0.6 to 1.15 for eight in ten. Most bulk selenides read about 0.7, as did Ge₂Sb₂Te₅, the best-measured film, while one laboratory's films and two Te-rich glasses mostly read high. It followed the changes among bulk Ge–Ga–Se glasses, but among like tellurides it did worse than assuming none. Other temperatures are unchecked, and many such glasses soften or crystallise below 600 K.", "at_300_k_w_per_m_k": 0.138, "along_x_y_and_z_at_300_k_w_per_m_k": [0.16, 0.113, 0.139], "by_temperature_w_per_m_k": {"100 K": 0.122, "150 K": 0.13, "200 K": 0.134, "250 K": 0.136, "300 K": 0.138, "400 K": 0.139, "500 K": 0.139, "600 K": 0.14}}, "dielectric_response": {"method": "Perturbation theory in r²SCAN+rVV10 by our DFT code, on one shifted k-point, with the ions' part from the harmonic modes at Γ. One soft mode can dominate that part in a cell.", "known_error": "These weren't checked against measurements, and defect levels in a quenched cell's gap can inflate them. In 99 chalcogenide cells the electronic constant was a median 6% above that of a method in VASP, and the static one 9%.", "electronic_dielectric_constant": 6.51, "static_dielectric_constant": 8.26, "mean_born_charges_e": {"Ge": 2.34, "Se": -0.74}}, "run_times": ["r²SCAN+rVV10 relaxation, perturbation theory with a field and Allen–Feldman sums in our DFT code (100 atoms): 1,130 s on 16 vCPUs (AMD EPYC)."]}